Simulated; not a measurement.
{"formula": "BaSr3Mg", "space_group": "C2/m", "property": "magnetic moments under pressure", "method": {"name": "r²SCAN, from cells of slightly less and more volume with the shape and atoms relaxed, at 0 K", "program": "dft", "known_error": "In our tests of r²SCAN on three strongly magnetic metals, the net moment's fall with pressure was within 12% of the measured one in two of them, but three times too small in YFe₂, and in 29 crystals whose d ln m/d ln V was 1 or more, another meta-GGA found no magnetic order in half, and typically differed by a factor of two in the rest."}, "caution": "Some of these results are doubtful; see the notes after them.", "structure": {"cell": {"a": 22.7, "b": 4.282, "c": 10.816, "beta": 104.93}, "sites": [["Ba", "4i", 0.0987, 0, 0.0434], ["Sr", "4i", 0.2998, 0, 0.1958], ["Sr", "4i", 0.318, 0, 0.6114], ["Sr", "4i", 0.5032, 0, 0.6901], ["Mg", "4i", 0.0998, 0, 0.5557]], "relaxed_in": "r²SCAN", "starting_structure": "a calculated one from the Alexandria database"}, "values": {"log_moment_slope_with_log_volume": null, "hydrostatic_bulk_modulus_GPa": null}, "ground_state": {"method": "r²SCAN", "program": "dft", "energy_above_hull_meV_per_atom": 40, "magnetic_order": "ferromagnetic", "kind_of_order_is_decided_in_this_method": false}, "notes_on_the_results": {"notes": ["Under pressure the cell's shape doesn't follow smoothly, so the numbers that follow may be far off, and don't count as results. With 2% less and more volume (steps of 0.02 in ln V), and the shape and atoms relaxed, in the same magnetic order, the pressure changes by +0.25 and −0.24 GPa, which is a bulk modulus of 12.3 GPa. Each 1% of volume changes a by 0.35%, b by 0.38% and c by 0.26%, and the angles too. The integral of the spin density's size, which is 0.39 μB per atom, changes by +0.40% when squeezed and by −0.32% when stretched, so d ln m/d ln V is −0.18. The net moment changes by −0.005 and +0.005 μB per formula unit.", "Its elastic constants didn't settle whether the structure is mechanically stable, and these results are for it with its symmetry kept.", "The remaining notes are on the crystal's structure and ground state.", "The magnetic order is undecided, since no order with opposed spins was tried. DFT often gives a metal weak moments that the real one lacks, so this one's may not be real."]}, "run_times": {"this_property": ["r²SCAN relaxation in a fixed cell, 9 runs (10 atoms, 192 k-points, spin-polarised): from 2.2 min (3 steps) to 6.4 min (5 steps) on 16 vCPUs (AMD EPYC), summing to 29 min."]}}